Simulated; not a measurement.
{"film": "amorphous In–Ga–Zn oxide (In:Ga:Zn = 2:1:1)", "defect": "one added H", "series": "Added H atoms in amorphous In–Ga–Zn oxide (In:Ga:Zn = 2:1:1), from site to site", "method": "Plane-wave PAW DFT in our DFT code, at the one k-point (¼, ¼, ¼) and at the film's own fixed lattice. r²SCAN found the structures, with the middle of a smooth cutoff at 330 eV in the searches and then at 540 eV. HSE06, DD-PBE0 and HISS are single points at those structures, at 510 eV. DD-PBE0 has 1/ε∞ = 0.267 of exact exchange, by the film's calculated ε∞, and HISS is a double range-separated hybrid. An even number of electrons was relaxed without spin, and then tested for a lower magnetic state in r²SCAN, but in the hybrids only at saddles with a narrow gap. \"HSE06, relaxed\" is no single point, but has each structure converged again in HSE06. At each charge DFT relaxed starting structures about the site, and for a full shell that stayed there a learned potential proposed more. The lowest form at the site was taken, which needn't be the lowest in the cell. Where hops were searched, it then settled, step by step, into any lower minimum that it reaches with its electrons kept, either over less than 0.2 eV or, if that minimum is no hop away, by a way no higher than its lowest hop. Values are for the settled form unless they say otherwise. H was searched throughout one sphere, of radius 3.5 Å about an O, so its forms lie at different places. At +1 it's a hydroxyl. At −1 it was searched as H⁻ on metal, and separately as a hydroxyl beside two electrons that metals trap within 4.2 Å of the H, and a level takes the lower of those in each method unless it says otherwise. That second search mostly began by drawing two metals together as the O between them made way. It had no learned potential, hops or settling, so how fast its form arises is unknown, and charge 0 wasn't started from it. A formation energy has the Fermi level at the conduction edge, counts O from ½O₂ and H from ½H₂ at rest, and has Kumagai and Oba's correction for a charge's images. A level (q/q′) is the Fermi level at which those charges tie. Levels are counted from the same method's conduction edge in the perfect cell, with its atoms at rest, so a negative one is in the gap and a positive one in the band. That edge is at Γ, from a 2×2×2 mesh. Electrons that spread over more than a quarter of the atoms are the band's, and give no value. Atoms' shares and charges, lengths and harmonic wavenumbers are r²SCAN's. A free energy adds the ideal gas and three modes for each atom that comes or goes, and no other change in the film's vibrations or edges. To see whether the glass itself had relaxed, each full shell's form was undone, with any missing O put back in the best of up to 25 holes. A form one hop away wasn't, and may include such a gain. It's the end of one of the lowest few hops, and others may end lower. In, Ga and Zn count as bonded to O within 2.65, 2.35 and 2.5 Å, and to H within 2.45, 2.2 and 2.25. A bond to O is broken or made if it passes that by 0.15 Å on both sides. Coordinates are in Å from the O, the vacant site, the H or the middle of two H.", "film's_making": "The film is modelled by 8 cubic, periodic and stoichiometric cells of 171 atoms, with no surface and no hydrogen of their own. A learned potential cooled each from a melt, at 10 K/ps from 1,900 to 700 K, at no pressure. r²SCAN relaxed the cells to zero pressure, though a cube keeps a shear stress of about 1 GPa, and aged them: it put a vacancy (neutral, and +2) or a proton at each O, or a hydride beside each metal atom, relaxed, undid that and relaxed again, and kept any form that was over 0.04 eV lower with no O–O or metal–metal bond. A wider search can still find lower ones. A sputtered or ALD film isn't made so, and its structure may differ.", "known_errors": "At 34 sites r²SCAN's search was repeated with twice the effort and another seed. Of their 60 forms, 49 kept their energy within 0.05 eV. Seven came out lower, by up to 0.4 eV (about 30% of r²SCAN's gap), and four higher, by up to 0.75. Forms in five compositions were relaxed again in cells eight times as large, in r²SCAN at the lower cutoff and with no new search. Some bare vacancies then gave their electrons to the band, and fell by 0.4 to 1.5 eV (30% of r²SCAN's gap or more), so the small cell can hold forms that a film wouldn't. They were all three neutral ones whose filled level lay within 0.3 eV of the conduction edge, three of 13 from there to 0.7, and seven of nine at +1 within 0.6, but none of 13 deeper forms. With electrons kept at the defect, 39 levels moved by 0.05 eV (root mean square; 4% of that gap), and 81 formation energies by 0.06, but 20 others, in which more than five atoms move over 0.5 Å, by 0.18 (15%). At the same structures, 16 r²SCAN levels differed in VASP by 0.04 eV, and 40 formation energies by 0.07 (root mean squares; 3 and 5% of the gap). From each method's conduction edge, 29 levels lay on average 0.57 eV higher in r²SCAN than in the RPA with G₀W₀'s edge, and 0.40 higher in HSE06 (19 and 14% of G₀W₀'s gap). DD-PBE0's and HISS's differed from the RPA's by 2 and 5% of it (root mean squares), though their gaps are 17% wider. Those tests were made before the hydroxyl was searched at −1. With about twice the starts its energy stayed within 0.05 eV at 17 of 24 sites, fell at six, by up to 0.3 eV (about 25% of r²SCAN's gap), and rose at one, by 0.4. A site then also starts from the whole cell's other minima, which lowered about one in eight, by a median of 0.3 eV and up to 1.2. Others may be missed by as much. In cells eight times as large, 20 forms with two electrons trapped beside one H were relaxed again too. Five of the nine whose filled level lay over r²SCAN's conduction edge or within 0.3 eV of it gave them to the band, but none of 11 deeper ones. With their electrons kept, their levels moved by 0.05 eV (root mean square; 3% of r²SCAN's gap). With the hydroxyl, 13 r²SCAN levels differed in VASP by 0.02 eV (2% of the gap), and 11 lay on average 0.57 eV over the RPA's, HSE06's 0.36 over, DD-PBE0's 0.04 under and HISS's 0.06 over (19, 12, 1 and 2% of G₀W₀'s gap). The correction for images puts its whole charge at the H, which by a model of two point charges lowers its level by about 0.02 eV.", "lab_check": "We found no measured thermodynamic level or formation energy of this defect in an amorphous film, so those and their trends with composition are unchecked. r²SCAN and HSE06 make H a shallow donor in crystalline ZnO, In₂O₃ and β-Ga₂O₃, as H or muonium is observed to be, while DD-PBE0 and HISS put its (+1/−1) level 0.3 eV under β-Ga₂O₃'s conduction edge. In dense amorphous InGaZnO₄ each method makes the lowest H⁺ stabler than the lowest H⁻ up to the conduction edge, in all eight cells, and in HSE06 no neutral atom was stable at any of 58 sites, as measured carriers and muons imply. A hydroxyl beside two trapped electrons, which was searched after that check, is stabler than the cell's lowest H⁺ at the edge in one of them in DD-PBE0 and HISS, and in none in r²SCAN or HSE06. With no bar set, H⁻'s filled level there (at the 50 or so sites where it stood out from the valence band) was on average 27% shallower in HSE06 than a measured state that grows with H but may be OH's, and 3 to 6% deeper in HISS and DD-PBE0. Five of hydrogen's harmonic wavenumbers in crystalline ZnO and In₂O₃ were 5.3% from measured ones in r²SCAN (root mean square, with the stretches' anharmonicity taken out), which just misses our bar of 5%. HSE06's gap of amorphous InGaZnO₄ is 21% under measured ones, and DD-PBE0's and HISS's are 8 to 9% over.", "cell": {"atoms": "In36 Ga18 Zn18 O99", "side_Å": 13.01, "film's_density_g/cm³": 6.1}, "site": "cell 2, site 152, an O that was chosen at random, apart from its cell's others", "cell's_gap_eV": {"r²SCAN": 1.25, "HSE06": 2.3, "DD-PBE0": 3.16, "HISS": 3.23, "HSE06, relaxed": 2.42}, "calculated_static_permittivity_in_the_correction": 13.8, "charges": [{"charge": "+1", "starting_structures": "58, of which 10 went to another place or bonding", "hydrogen_is": "a hydroxyl", "hydrogen": [{"nearest_O_Å": 0.986, "next_O_Å": 1.8, "between_those_O_Å": 2.79, "nearest_O's_metals": "In at 2.22 Å (5 O), In at 2.30 Å (6 O), In at 2.45 Å (6 O)", "Bader_charge_e": 0.6}], "from_the_chosen_site_Å": 1.92, "film's_change": {"furthest_move": "Ga by 1.14 Å", "move_over_0.5_Å": "1 Ga and 2 O", "bonds_broken": "1 Ga–O", "bonds_made": "2 Ga–O and 1 Zn–O"}, "atoms_within_3.5_Å_xyz": "H 0.00 0.00 0.00; O 0.44 -0.62 -0.63; O -0.63 1.20 1.19; In 0.71 0.74 -2.36; Ga 0.11 2.58 0.14; In 0.35 -2.33 1.13; Ga -2.29 0.05 1.27; O -2.65 -0.50 -0.45; O -1.20 -1.25 2.21; In -0.97 -1.98 -1.83; O -0.27 2.41 -1.63; O 2.05 -1.13 1.90; O 1.85 2.49 0.79; O -1.19 -3.14 -0.06; In 2.62 0.89 1.94; O -1.07 -0.35 -3.20", "H's_wavenumbers_cm⁻¹": [3325, 1165, 784], "formation_energy_eV": {"r²SCAN": -0.94, "HSE06": -0.72, "DD-PBE0": -0.36, "HISS": -0.3, "HSE06, relaxed": -0.66}, "of_which_the_images'_correction_in_r²SCAN_eV": 0.08, "a_lower_form_one_hop_away": {"hop": "the proton moves to another O", "barrier_in_r²SCAN_eV": 0.45, "formation_energy_eV": {"r²SCAN": -1.26, "HSE06": -1.09, "DD-PBE0": -0.73, "HISS": -0.71, "HSE06, relaxed": -1.05}}, "to_add_for_a_free_energy_eV": {"for its H, against 0.05 bar of H₂": {"100 °C": 0.44}}}, {"charge": "0", "searched_without": "any start from the hydroxyl beside trapped electrons, which with one electron may be a form too, and the lowest", "starting_structures": "2, of which 1 trapped their charge elsewhere in the film and 1 gave electrons to the conduction band", "no_form": "r²SCAN found none here, and the hybrids weren't tried."}, {"charge": "−1", "searched_as": "H⁻ on metal", "starting_structures": "45, of which 10 went to another place or bonding and 6 gave electrons to the conduction band", "hydrogen_is": "H on metal", "hydrogen": [{"nearest_O_Å": 2.535, "its_metals": "Ga at 1.60 Å (3 O), In at 2.14 Å (5 O)", "Bader_charge_e": -0.45}], "from_the_chosen_site_Å": 3.43, "film's_change": {"furthest_move": "Ga by 0.85 Å", "move_over_0.5_Å": "1 Ga", "bonds_broken": "1 Ga–O"}, "atoms_within_3.5_Å_xyz": "H 0.00 0.00 0.00; Ga -0.79 -1.38 -0.21; In -1.02 1.50 1.12; O -2.44 0.64 -0.21; O 0.09 0.49 2.54; O 0.67 -2.49 0.13; O -0.09 2.69 -0.47; O -1.26 -1.49 -2.04; Ga 2.00 -1.79 1.16; O -2.22 -1.77 0.85; O 0.47 0.95 -3.02; O 2.73 -0.24 1.77; O 3.00 0.76 -1.06; Ga -0.53 2.32 -2.25", "H's_wavenumbers_cm⁻¹": [1733, 944, 707], "highest_filled_Kohn–Sham_level_with_over_8%_on_H,_where_near_or_over_the_valence_edge_eV": {"HSE06": -2.11, "DD-PBE0": -2.96, "HISS": -3.0, "HSE06, relaxed": -2.15}, "formation_energy_eV": {"r²SCAN": 1.5, "HSE06": 1.42, "DD-PBE0": 1.05, "HISS": 1.08, "HSE06, relaxed": 1.37}, "of_which_the_images'_correction_in_r²SCAN_eV": 0.11, "a_lower_form_one_hop_away": {"hop": "H moves among the metals", "barrier_in_r²SCAN_eV": 0.75, "formation_energy_eV": {"r²SCAN": 1.4, "HSE06": 1.39, "DD-PBE0": 1.04, "HISS": 1.22, "HSE06, relaxed": 1.35}}, "to_add_for_a_free_energy_eV": {"for its H, against 0.05 bar of H₂": {"100 °C": 0.33, "250 °C": 0.45}}}, {"charge": "−1", "searched_as": "a hydroxyl beside two trapped electrons", "starting_structures": "103, of which 57 gave electrons to the conduction band and 8 went to another place or bonding", "hydrogen_is": "a hydroxyl", "hydrogen": [{"nearest_O_Å": 0.976, "next_O_Å": 2.28, "between_those_O_Å": 3.06, "nearest_O's_metals": "Ga at 1.96 Å (4 O), Ga at 2.20 Å (5 O), In at 2.37 Å (5 O)", "Bader_charge_e": 0.6}], "trapped_electrons": {"of_the_highest_filled_level": "In with 5 O has 21% (and gains 0.62 e), In with 5 O has 18% (and gains 0.42 e)", "closest_of_those_metals": "In–In at 3.07 Å, against 3.66 in the perfect film"}, "from_the_chosen_site_Å": 3.1, "film's_change": {"furthest_move": "O by 2.10 Å", "move_over_0.5_Å": "3 O and 1 Zn", "bonds_broken": "1 In–O, 1 Ga–O and 1 Zn–O", "bonds_made": "1 In–O, 1 Ga–O and 1 Zn–O"}, "atoms_within_3.5_Å_xyz": "H 0.00 0.00 0.00; O -0.45 -0.45 0.74; O 2.13 0.58 -0.54; Ga -1.65 -1.90 0.21; O -0.33 0.77 -2.39; Ga 1.05 -1.86 1.54; O -0.83 2.55 0.06; In -1.60 1.32 1.81; O 1.88 -0.37 2.31; O -0.17 -2.97 0.59; Ga 2.65 0.93 1.19; Zn 1.54 1.33 -2.30; Ga -1.32 2.18 -1.71; O -2.07 -1.63 -1.58; O -3.12 0.57 0.43; In -0.47 -1.30 -3.02; O 1.37 -2.12 -2.17", "H's_wavenumbers_cm⁻¹": [3573, 830, 742], "trapped_electrons'_Kohn–Sham_level_eV": {"r²SCAN": -0.2, "HSE06": -0.71, "DD-PBE0": -1.46, "HISS": -1.15, "HSE06, relaxed": -0.87}, "formation_energy_eV": {"r²SCAN": 1.23, "HSE06": 1.1, "DD-PBE0": 0.77, "HISS": 1.05, "HSE06, relaxed": 1.05}, "of_which_the_images'_correction_in_r²SCAN_eV": 0.09, "to_add_for_a_free_energy_eV": {"for its H, against 0.05 bar of H₂": {"100 °C": 0.43}}, "relaxed_at_+1,_in_r²SCAN_at_the_lower_cutoff": {"over_the_form_given_at_+1_eV": 1.2, "film's_furthest_atom_from_its_first_place_Å": 1.63}}], "level_(+1/−1)_from_the_conduction_edge_eV": {"r²SCAN": 1.08, "HSE06": 0.91, "DD-PBE0": 0.56, "HISS": 0.68, "HSE06, relaxed": 0.86}, "that_level_with_each_form_at_−1_eV": {"searched as H⁻ on metal": {"r²SCAN": 1.22, "HSE06": 1.07, "DD-PBE0": 0.7, "HISS": 0.69, "HSE06, relaxed": 1.02}, "searched as a hydroxyl beside two trapped electrons": {"r²SCAN": 1.08, "HSE06": 0.91, "DD-PBE0": 0.56, "HISS": 0.68, "HSE06, relaxed": 0.86}}, "that_level_with_the_lower_forms_one_hop_away_eV": {"r²SCAN": 1.24, "HSE06": 1.1, "DD-PBE0": 0.75, "HISS": 0.88, "HSE06, relaxed": 1.05}, "stable_charge_at_the_conduction_edge,_before_any_hop": {"r²SCAN": "+1", "HSE06": "+1", "DD-PBE0": "+1", "HISS": "+1", "HSE06, relaxed": "+1"}, "those_methods_agree_on_it": true, "notes": ["At charge +1, the film doesn't go back once the defect is undone, but in r²SCAN stays 0.35 eV over where it began.", "In the first form at −1, the film doesn't go back once the defect is undone, but in r²SCAN stays 0.09 eV over where it began.", "In the second form at −1, in r²SCAN, the highest filled level lies over the conduction edge or within 0.3 eV of it, so in a larger cell the band may take its electrons.", "In the second form at −1, the film doesn't go back once the defect is undone, but in r²SCAN stays 1.15 eV over where it began."], "note_on_the_runs": "A run of rough relaxations has up to four, with the time of all and the steps of the longest.", "run_times": ["rough r²SCAN relaxations of a search, in our DFT code, 32 runs (171 to 172 atoms): 37 to 559 s each on 8 vCPUs (AMD EPYC).", "relaxations with a learned potential, and not DFT, 2 runs (172 atoms): 7 s each on one shared H100.", "r²SCAN relaxation and single point, in our DFT code, 7 runs (171 to 172 atoms): 205 to 664 s each on 8 vCPUs (AMD EPYC, Intel Xeon).", "single points in HSE06, DD-PBE0, HISS, with the search for lower states, in our DFT code, 2 runs (172 atoms): 44 to 58 s each on one H200.", "HSE06 relaxation and single point, in our DFT code, 3 runs (171 to 172 atoms): 21 to 28 s each on one H200.", "r²SCAN force constants by finite differences, in our DFT code, 3 runs (172 atoms): 290 to 621 s each on 8 vCPUs (AMD EPYC).", "the molecule H₂ in each method, in our DFT code (2 atoms): 179 s on 8 vCPUs (AMD EPYC).", "rough r²SCAN relaxations of a search, in our DFT code, 28 runs (171 to 172 atoms): 146 to 2,591 s each on 4 vCPUs (AMD EPYC, Intel Xeon).", "single points in HSE06, DD-PBE0, HISS, with the search for lower states, in our DFT code, 2 runs (171 to 172 atoms): 42 to 49 s each on one H100.", "HSE06 relaxation and single point, in our DFT code (172 atoms): 33 s on one H100.", "single points in r²SCAN, HSE06, DD-PBE0, HISS, with the search for lower states, in our DFT code (171 atoms): 126 s on one H200.", "single points in HSE06, with the search for lower states, in our DFT code (171 atoms): 46 s on one H200."]}